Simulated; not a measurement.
{"fragment": "Ta(CH3)3Cl2", "formula": "TaC3H9Cl2", "covered_by": "Al*, 24 in the cell, or 17.2 a nm²", "face": "Al₃Ta(110)", "about": "Part of a network of reactions for the thermal atomic layer deposition of Al3Ta on itself. The slab was cut from the crystal at rev-vdW-DF2's lattice (a = 3.846, c = 8.550 Å), and is 8.1 Å thick, with its lowest 57% of atoms held and Al outermost. In rev-vdW-DF2 it had the lowest surface energy of 23 endings of 9 low-index faces that aren't polar, each in its smallest cell, at chemical potentials midway between those of the film's equilibria with its two neighbouring solids. In rev-vdW-DF2's tests of this slab with Cl, CO and an adatom, a finer k-mesh than the energies' moved an energy of adsorption by up to 0.01 eV (0.7%), a wider cell (where the site was the same) by 0.01 eV (0.6%), and more held layers by 0.04 eV (2.3%), where the percentages are of those energies' mean size.", "method": "Plane-wave PAW DFT in our DFT code. rev-vdW-DF2 made the structures and vibrations, from starts that learned potentials proposed, and r²SCAN+rVV10, optB88-vdW and RPBE are single points on those structures. optB88-vdW is close kin to rev-vdW-DF2, so their agreement shows little. RPBE has no dispersion, so it binds large fragments too weakly, to the slab and to each other. A star marks what is adsorbed. Energies are electronic, with no zero-point energy unless they say so. PET-MAD ran with D3 dispersion. The slab is Al66Ta18, with its lowest 48 atoms held, in a cell of 1.40 nm² by 30 Å, with a dipole correction. Its k-mesh is 2×2 shifted for structures and 3×3 for energies, which are extrapolated from a Gaussian smearing of 0.2 eV. Each energy had a search for lower electronic states. rev-vdW-DF2's also tested for a magnet, and the other methods have spin only where it found one. In a bond or a structure the slab's atoms are marked (s) and the layer's (l), and z is from the slab's highest atom under the layer alone. Atoms count as bonded within 1.22 times the sum of their covalent radii plus 0.1 Å, and hollows of different stacking aren't told apart. Wavenumbers are with the slab held still, so by the reduced mass the stretch of a bond to one of its atoms is too low, by up to about half where that atom is much the lighter. The layer is held still too, so the stretch of a heavy atom's bond to one of its light atoms can be several times too low. The layer serves as the surface. Its atoms stay near their places in the lowest arrangement found in which all touch the slab, and none of the slab's moves by over about 1.8 Å. Each energy is taken against that layer alone. Whatever the equation names is added to the whole layer. Whether such a layer would form, or last at a process's temperature, isn't tested here.", "the_layer_alone_in_rev-vdW-DF2": {"copies_by_their_bonds": {"Al to 1 Al": 12, "Al to 5 Al": 6, "Al to 4 Al and 1 Ta": 6}, "contacts_of_bonding_length_between_copies": {"Al–Al": 72}}, "known_errors": ["Against 9 binding energies of H, O and small molecules on Ru, Rh and Ir, derived from measurements, the mean absolute error was 0.33 eV (29% of the mean size) in rev-vdW-DF2, 0.49 (43%) in r²SCAN+rVV10, 0.33 (29%) in optB88-vdW and 0.29 (25%) in RPBE. In rev-vdW-DF2, all of them were too strong. RPBE's error is mostly that of NH₃ and two alkanes, which it binds too weakly or not at all. In rev-vdW-DF2, 7 differences between them of over 0.2 eV (0.61 on average) were 25% off, and 100% had the right sign. So rev-vdW-DF2 missed our pass mark (0.2 eV and 25%, with differences under 50% off and 85% right in sign). Trends between faces are barely tested. No measured case had a halogen, a precursor or a large ligand, or was on Mo or a compound.", "In all 26 whole reactions that were checked against tabulated enthalpies (of metal halides, carbonyls and RuO₄), all four methods put the way from the gaseous precursor to the film too far uphill, by a mean 1.6 to 1.9 eV a molecule (47% to 57% of the mean size). Their spread doesn't show this error, and how it's shared among the steps is unknown.", "That check is of clean faces. Among spectators only two values were checked, water's binding among O on Ru and CO's barrier to burning among O on Rh (with 0.44 of a layer, against the measured 0.5), and the mean absolute error was 0.18 eV (20% of the mean size) in rev-vdW-DF2, 0.33 (37%) in r²SCAN+rVV10, 0.18 (21%) in optB88-vdW and 0.27 (30%) in RPBE. These are too few for a pass.", "A lower arrangement may exist. A fragment that is no step's reactant has seldom had such a start.", "Of 161 random states and tops on covered faces, a search twice as long from another seed found one lower by over 0.1 eV for 29 (18%), by 1.12 eV at most, and only a higher one for 25. It found one for 1 of the 2 that had none.", "In 14 random cases with no spin in the narrower cells, VASP's r²SCAN+rVV10 gave the saddles' heights over their two ends within 0.008 eV of this program's on average (1.0% of their mean size), and 0.04 eV at worst."], "search": "The learned potential PET-MAD relaxed 112 starts, and then 96 changes to the lowest. The starts brought the free molecule down onto the layer, so a lower form may lie behind a barrier. Another learned potential relaxed the lowest again, with more starts. DFT relaxed 5 of the proposed structures.", "reaction": "Ta(CH3)3Cl2(g) → Ta(CH3)3Cl2*", "its_energy_eV": {"covered": {"rev-vdW-DF2": -0.49, "r²SCAN+rVV10": -0.48, "optB88-vdW": -0.61, "RPBE": 0.27, "range": "0.88 eV, 190% of their mean size (0.13 eV without RPBE)", "signs": "differ, but only by RPBE's"}, "clean": {"rev-vdW-DF2": -0.57, "r²SCAN+rVV10": -0.56, "optB88-vdW": -0.66, "RPBE": 0.19}}, "rise_from_the_clean_face_eV": {"rev-vdW-DF2": 0.07, "r²SCAN+rVV10": 0.09, "optB88-vdW": 0.05, "RPBE": 0.08, "range": "0.04 eV, of values near zero (0.04 eV without RPBE)", "signs": "agree"}, "in_rev-vdW-DF2": {"bonded": "no bond to the slab", "bonded_on_the_clean_face": "Cl to 1 Al", "bonds_to_the_slab_Å": "none, and the nearest contact is 2.96 Å", "own_bonds_Å": {"Ta1–C2": 2.15, "Ta1–C6": 2.15, "Ta1–C10": 2.15, "Ta1–Cl14": 2.34, "Ta1–Cl15": 2.32}, "bader_charge_e": -0.14, "bader_charges_e": {"Ta1": 2.26, "C2": -0.44, "C6": -0.46, "C10": -0.46, "Cl14": -0.6, "Cl15": -0.55}, "work_function_eV": {"the_layer_alone": 4.35, "with_it": 4.26}, "wavenumbers_cm-1": "4i 14 19 26 29 61 72 93 99 110 147 171 185 197 219 236 322 341 461 494 513 519 618 632 640 646 648 1149 1154 1168 1357 1360 1363 1368 1373 1380 2884 2890 2925 2959 2965 2983 2996 3000 3034", "structure_Å": "Ta1 0.00 0.00 6.84; C2 -0.69 0.42 8.83; H3 -1.68 0.89 8.84; H4 0.03 1.08 9.33; H5 -0.74 -0.52 9.40; C6 1.29 1.46 5.92; H7 0.79 2.00 5.09; H8 2.24 1.03 5.55; H9 1.53 2.19 6.71; C10 -0.52 -1.91 6.00; H11 -0.73 -2.58 6.86; H12 -1.42 -1.88 5.37; H13 0.30 -2.35 5.42; Cl14 -1.87 1.04 5.90; Cl15 1.89 -0.99 7.76"}, "notes": ["Ta(CH3)3Cl2* is bound differently on the clean face (Cl to 1 Al), so the two faces' values are of unlike states."], "run_times": ["a search for a fragment's layers with the learned potential PET-MAD (114 atoms): 2,377 s on 16 vCPUs (AMD EPYC).", "anneals by molecular dynamics, and relaxations with a learned potential, and not DFT (108 atoms): 143 s on one shared H100.", "relaxations with a learned potential, and not DFT, 2 runs (108 to 123 atoms): 1 to 20 s each on one shared H100.", "rev-vdW-DF2 relaxation of a slab in our DFT code, 6 runs (108 to 123 atoms): 69 to 797 s each on 16 vCPUs (AMD EPYC, Intel Xeon).", "rev-vdW-DF2 single point on a slab in our DFT code, with a search for lower electronic states, 4 runs (108 to 123 atoms): 59 to 605 s each on 16 vCPUs (AMD EPYC, Intel Xeon).", "a search for a fragment's poses with the learned potential PET-MAD (123 atoms): 991 s on 16 vCPUs (Intel Xeon).", "r²SCAN+rVV10 single point on a slab in our DFT code, with a search for lower electronic states, 2 runs (108 to 123 atoms): 242 to 368 s each on 16 vCPUs (AMD EPYC, Intel Xeon).", "optB88-vdW single point on a slab in our DFT code, with a search for lower electronic states, 2 runs (108 to 123 atoms): 53 to 107 s each on 16 vCPUs (AMD EPYC).", "RPBE single point on a slab in our DFT code, with a search for lower electronic states, 2 runs (108 to 123 atoms): 61 to 88 s each on 16 vCPUs (Intel Xeon).", "rev-vdW-DF2 force constants of an adsorbate by finite differences in our DFT code, 3 runs (123 atoms): 546 to 1,991 s each on 16 vCPUs (AMD EPYC, Intel Xeon)."]}